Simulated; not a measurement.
{"formula": "Mg6CuGa", "space_group": "I4/mmm", "property": "plasma frequency and Fermi velocity", "method": {"name": "r²SCAN", "program": "The DFT code and BoltzTraP2 26.3.1", "known_error": "In our tests on 28 metals, its plasma frequencies missed the measured ones by 13% in the median and were mostly too high, most of all in the magnets Fe and FeSn, at 1.7 and 2.6 times the measured."}, "notes": ["BoltzTraP2 interpolated the bands from 840 irreducible k-points. The sums over the Fermi surface are at 300 K, without spin–orbit coupling. The plasma frequency is Drude's, unscreened. All electrons are taken to have one mean free path λ, which isn't calculated. Correlations that make electrons heavier are left out."], "values": {"plasma_frequency_eV": 7.04, "rms_fermi_velocity_1e5_m_per_s": 10.4, "resistivity_times_mean_free_path_1e-16_ohm_m2": 10.7, "lowest_plasma_frequency_eV": 6.93, "highest_plasma_frequency_eV": 7.25, "resistivity_times_mean_free_path_along_best_axis_1e-16_ohm_m2": 10.2, "resistivity_times_mean_free_path_along_worst_axis_1e-16_ohm_m2": 10.9}, "structure": {"cell": {"a": 4.459, "c": 15.824}, "sites": [["Mg", "4e", 0, 0, 0.2487], ["Mg", "8g", 0, 0.5, 0.1065], ["Cu", "2a", 0, 0, 0], ["Ga", "2b", 0, 0, 0.5]], "relaxed_in": "r²SCAN", "starting_structure": "a calculated one from the Alexandria database"}, "ground_state": {"method": "r²SCAN", "program": "dft", "energy_above_hull_meV_per_atom": 71, "magnetic_order": "none"}, "notes_on_the_results": {"notes": ["The plasma frequency is 6.93 eV in the ab plane and 7.25 along c, with a root mean square of 7.04. On their own k-mesh, these sums have 0.34 states per eV and atom at the Fermi level.", "The resistivity times λ is 10.9 × 10⁻¹⁶ Ω m² in the ab plane and 10.2 along c, with a harmonic mean of 10.7."]}, "run_times": {"this_property": ["r²SCAN single point with band energies (8 atoms, 400 k-points, bands at 60 k-points): 11 s on 4 vCPUs (AMD EPYC).", "r²SCAN single point with band energies, 6 runs (8 atoms, 400 k-points): from 7 s (bands at 161 k-points) to 12 s (bands at 320 k-points) on 16 vCPUs, summing to 52 s.", "BoltzTraP2, band interpolation and Boltzmann transport, 4 runs (8 atoms, 7 bands): from 15 s (161 irreducible k-points) to 22 s (60 irreducible k-points) on 4 vCPUs (AMD EPYC), summing to 71 s.", "Together these used 19 vCPU-minutes."]}}